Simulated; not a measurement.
{"formula": "LiMnFeF6", "space_group": "P321", "property": "effective masses", "method": {"name": "r²SCAN+U without spin–orbit coupling or phonons, as the bare bands' conductivity masses, averaged over each edge's carriers at 300 K", "program": "The DFT code and BoltzTraP2 26.3.1"}, "notes": ["A carrier's mass is the harmonic mean over directions.", "The distance to the next band is the least at one k-point, among the states within 0.1 eV of the edge.", "A density-of-states mass is that of one band with both spins which would hold as many carriers.", "The moments are held in their order, which a real crystal may have lost at 300 K. Another order, even of nearly the same energy, can halve or double a heavy mass.", "Values are capped at 50 mₑ. A heavier mass is only rough, and the interpolation's noise can make it far too light.", "These masses can depend strongly on the U, and with the same U two codes differed by a quarter in one of our tests. Real carriers in such a crystal may hop as small polarons, which are left out.", "Coordinates of k are in the reciprocal axes of the conventional cell.", "The remaining notes are on the crystal's structure and ground state.", "In our tests on five chlorides and bromides, the gap in r²SCAN with a U was up to 1.5 eV too narrow. We have tested no fluoride, whose gap may be several eV too narrow.", "r²SCAN+U can choose the wrong magnetic order, or give one to a crystal that really has none."], "caution": "Some of these results are doubtful; see the notes after them.", "values": {"electron_mass_mₑ": "over 50", "electron_masses_by_direction_mₑ": {"in the ab plane": "over 50", "along c": "over 50"}, "electron_density_of_states_mass_mₑ": 24, "effective_density_of_conduction_states_at_300_K_per_cm3": 2.9e+21, "conduction_bottom_at": "near k = (0, 0, 0.36)", "distance_to_the_next_conduction_band_of_its_spin_eV": 0.0, "distance_to_the_conduction_bottom_of_the_other_spin_eV": 3.25, "hole_mass_mₑ": 3.4, "hole_masses_by_direction_mₑ": {"in the ab plane": 3.8, "along c": 2.8}, "hole_density_of_states_mass_mₑ": 2.9, "effective_density_of_valence_states_at_300_K_per_cm3": 1.2e+20, "valence_top_at": "near k = (0, 0.01, 0.15)", "distance_to_the_next_valence_band_of_its_spin_eV": 0.0, "distance_to_the_valence_top_of_the_other_spin_eV": 2.07}, "structure": {"cell": {"a": 8.654, "c": 4.657}, "sites": [["Li", "1a", 0, 0, 0], ["Li", "2d", "1/3", "2/3", 0.4955], ["Mn", "3e", 0.6453, 0, 0], ["Fe", "3f", 0.3119, 0, 0.5], ["F", "6g", 0.1101, 0.221, 0.2409], ["F", "6g", 0.1092, 0.5331, 0.2703], ["F", "6g", 0.2176, 0.4389, 0.7246]], "relaxed_in": "r²SCAN+U (U = 1.7 eV on Mn and 2.5 eV on Fe)", "starting_structure": "a calculated one from the Materials Project"}, "ground_state": {"method": "r²SCAN+U", "program": "dft", "energy_above_hull_meV_per_atom": 0, "magnetic_order": "ferrimagnetic"}, "notes_on_the_results": {"notes": ["Electrons, whose edge lies at a point near k = (0, 0, 0.36): 140 mₑ in the ab plane and 150 along c, with a harmonic mean of 140. Their density-of-states mass, that of one band with both spins which would hold as many carriers as all their valleys do, is 23.9 mₑ. At the edge's own wavevector, the next band of its spin lies 0.03 eV higher. Among the states within 0.1 eV of the edge, that vertical distance falls to zero. The other spin's edge lies about 3.25 eV higher.", "A check of the slopes at some points suggests that the interpolation makes the electrons about 11% too heavy."], "on_the_method": {"known_error": "We have no test on magnets or on bands as narrow as its electrons' and holes', whose masses depend strongly on the functional and the U, and whose real carriers often hop as small polarons."}}, "run_times": {"this_property": ["r²SCAN+U single point with band energies, 8 runs (27 atoms, 180 k-points, spin-polarised): from 21 s (bands at 1 k-point) to 1.8 min (bands at 160 k-points) on 16 vCPUs (AMD EPYC), summing to 8.7 min.", "BoltzTraP2, band interpolation and Boltzmann transport (27 atoms, 15 bands, 183 irreducible k-points): 9 s on 4 vCPUs (Intel Xeon).", "Together these used 2.3 vCPU-hours."]}}